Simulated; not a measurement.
{"material": "GeBi₂Te₄ on GaS", "family": "stacked monolayers of unlike semiconductors", "design": {"first": "GaS", "second": "GeBi2Te4"}, "what": "The band offsets of one monolayer on another. The barrier for an electron is the second sheet's conduction edge less the first's, and for a hole the first's valence edge less the second's. Where a sheet's two faces are of different elements, the one named last faces the other sheet. A polar sheet's free structure may be given either way up. No sheet's stability was tested. Structures are Cartesian, in Å.", "method": "The programs are VASP 6.6.1 (our patched build r9) and our DFT code, both without spin polarisation. Each free sheet is relaxed in r²SCAN+rVV10 in VASP, within its structure type, after a rough relaxation in PBEsol. Its band edges against the vacuum are from HSE06 in VASP, plus a shift by spin–orbit coupling. Its r²SCAN edges, which are given for comparison, are also VASP's, without the coupling. For GaS, the spin–orbit shift is from r²SCAN in VASP. For GeBi₂Te₄, the spin–orbit shift is the difference between HSE06's bands with and without the coupling, in our DFT code. That sheet's bands are then interpolated onto a finer k-mesh, with the help of r²SCAN's bands with the coupling, also from our DFT code. A slightly strained common cell gives the spacing, the binding and the dipole that joining makes, which is added to the offsets. The stack is relaxed in r²SCAN+rVV10 in VASP, with no dipole correction. Its binding and dipole are from single points in r²SCAN+rVV10 in our DFT code, with a dipole correction and without spin–orbit coupling. The common cell stands for a twisted or incommensurate stack, on which the spacing and binding depend. The sheets' mixing of states and screening of each other are left out, as are excitons, and an alloy is one ordered cell. The check against measurements used only VASP, with spin–orbit shifts from r²SCAN, so the steps in our DFT code are untested against measurement.", "check_against_measurements": {"summary": "No barrier for electrons was scored against a measurement in this family. Five between dichalcogenides of Mo, W or Pt were missed by 0.07 eV on average (Baranowski 2017, Li 2021, Catanzaro 2023, Zhao 2024, Zhang 2025). The one that was found for another sheet, from MoS₂ into BN, is converted from two measurements for holes that disagree (Xing 2020, Huberich 2026), and the calculation is 1.3 eV under their mean. The barrier for holes failed its check, mostly through doubtful measurements that it missed by up to 2.8 eV, as from WSe₂ into SnS₂ (Zribi 2019). It was 0.4 to 0.5 eV too small into BN from three dichalcogenides (Ulstrup 2019, Sushko 2020, Magorrian 2022), and 0.4 too large from MoSe₂ into PbI₂ (Xiao 2020). From WS₂ into GaS it is 0.97 eV, against 0.58 for stoichiometric GaS and 0.92 for a sulphur-poor film (Lu 2021). The least change below is a guess from those misses. No binding energy was checked.", "properties": {"barrier for electrons": {"bar": "unchecked", "least_change_taken_as_resolved": "0.6 eV"}}, "failed": {"barrier for holes": "an error in a change of 1.12 eV, against a bar of 0.35 and 1.07 for predicting no change, mostly through three doubtful measurements among nine"}}, "first": {"name": "GaS", "formula": "GaS", "structure_type": "like GaSe, with pairs of bonded cations", "edges_against_the_facing_vacuum_eV": {"r2SCAN": {"valence": -6.477, "conduction": -3.628}, "HSE06": {"valence": -6.811, "conduction": -3.51}, "HSE06_with_spin_orbit_shift": {"valence": -6.807, "conduction": -3.509}}, "edges_in_this_cell's_zone": ["0.34 Å⁻¹ from Γ", "M"], "gap_eV": 3.297, "least_direct_gap_eV": 3.82, "vacuum_rise_from_far_to_facing_side_eV": 0.0, "before_relaxing": {"symbols": ["S", "Ga", "Ga", "S"], "cell": [[3.4958, 0.0, 0.0], [-1.7479, 3.027452, 0.0], [0.0, 0.0, 18.517846]], "positions": [[0.0, 2.018301, 7.0], [0.0, 0.0, 8.038923], [0.0, 0.0, 10.478923], [0.0, 2.018301, 11.517846]]}, "relaxed": {"symbols": ["S", "Ga", "Ga", "S"], "cell": [[3.574396, 0.0, 0.0], [-1.787198, 3.095518, 0.0], [0.0, 0.0, 18.595889]], "positions": [[-0.0, 2.063679, 7.0], [-0.0, 0.0, 8.078039], [-0.0, 0.0, 10.51785], [-0.0, 2.063679, 11.595889]]}}, "second": {"name": "GeBi2Te4", "formula": "GeBi2Te4", "structure_type": "seven planes, like GeBi₂Te₄", "edges_against_the_facing_vacuum_eV": {"r2SCAN": {"valence": -5.325, "conduction": -4.1}, "HSE06": {"valence": -5.469, "conduction": -4.064}, "HSE06_with_spin_orbit_shift": {"valence": -5.32, "conduction": -4.788}}, "edges_in_this_cell's_zone": ["0.39 Å⁻¹ from Γ", "Γ"], "gap_eV": 0.532, "least_direct_gap_eV": 0.641, "vacuum_rise_from_far_to_facing_side_eV": -0.0, "before_relaxing": {"symbols": ["Ge", "Te", "Te", "Bi", "Bi", "Te", "Te"], "cell": [[4.359044, 0.0, 0.0], [-2.179522, 3.775043, 0.0], [0.0, 0.0, 25.003277]], "positions": [[0.0, -0.0, 12.501639], [0.0, 2.516695, 10.839221], [2.179522, 1.258348, 14.164056], [2.179522, 1.258348, 8.738239], [0.0, 2.516695, 16.265038], [0.0, -0.0, 7.0], [0.0, -0.0, 18.003277]]}, "relaxed": {"symbols": ["Ge", "Te", "Te", "Bi", "Bi", "Te", "Te"], "cell": [[4.322099, 0.0, 0.0], [-2.161049, 3.743047, 0.0], [0.0, 0.0, 25.002492]], "positions": [[0.0, 0.0, 12.501247], [0.0, 2.495365, 10.846058], [2.161049, 1.247682, 14.156435], [2.161049, 1.247682, 8.742916], [-0.0, 2.495365, 16.259577], [0.0, 0.0, 7.000001], [0.0, 0.0, 18.002493]]}}, "alignment": "type I, with both carriers lowest in GeBi₂Te₄", "barriers_from_first_into_second_eV": {"electron": -1.262, "hole": -1.503}, "stack": {"principal_strains": [[0.0239, 0.0239], [-0.0223, -0.0223]], "spacing_A": 3.578, "rigid_binding_meV_per_A2": 12.71, "rise_of_second_sheet_by_the_dipole_eV": 0.016, "before_relaxing": {"symbols": ["S", "Ga", "Ga", "S", "S", "Ga", "Ga", "S", "S", "Ga", "Ga", "S", "S", "Ga", "Ga", "S", "Ge", "Te", "Te", "Bi", "Bi", "Te", "Te", "Ge", "Te", "Te", "Bi", "Bi", "Te", "Te", "Ge", "Te", "Te", "Bi", "Bi", "Te", "Te"], "cell": [[7.319387, 0.0, 0.0], [-3.659694, 6.338775, 0.0], [0.0, 0.0, 33.090381]], "positions": [[-0.0, 2.112925, 7.0], [0.0, 0.0, 8.078039], [0.0, 0.0, 10.51785], [-0.0, 2.112925, 11.595889], [-1.829847, 5.282313, 7.0], [-1.829847, 3.169387, 8.078039], [-1.829847, 3.169387, 10.51785], [-1.829847, 5.282313, 11.595889], [3.659693, 2.112925, 7.0], [3.659693, 0.0, 8.078039], [3.659693, 0.0, 10.51785], [3.659693, 2.112925, 11.595889], [1.829847, 5.282313, 7.0], [1.829847, 3.169387, 8.078039], [1.829847, 3.169387, 10.51785], [1.829847, 5.282313, 11.595889], [3.969693, 2.282925, 20.589135], [2.749796, 0.17, 22.244324], [1.529898, 2.282925, 18.933947], [1.529898, 2.282925, 24.347466], [2.749796, 0.17, 16.830805], [3.969693, 2.282925, 26.090381], [3.969693, 2.282925, 15.087889], [0.31, 4.39585, 20.589135], [-0.909898, 2.282924, 22.244324], [-2.129795, 4.39585, 18.933947], [-2.129795, 4.39585, 24.347466], [-0.909898, 2.282924, 16.830805], [0.31, 4.39585, 26.090381], [0.31, 4.39585, 15.087889], [0.31, 0.17, 20.589135], [2.749796, 4.395849, 22.244324], [5.189592, 0.17, 18.933947], [5.189592, 0.17, 24.347466], [2.749796, 4.395849, 16.830805], [0.31, 0.17, 26.090381], [0.31, 0.17, 15.087889]]}, "relaxed": {"symbols": ["S", "Ga", "Ga", "S", "S", "Ga", "Ga", "S", "S", "Ga", "Ga", "S", "S", "Ga", "Ga", "S", "Ge", "Te", "Te", "Bi", "Bi", "Te", "Te", "Ge", "Te", "Te", "Bi", "Bi", "Te", "Te", "Ge", "Te", "Te", "Bi", "Bi", "Te", "Te"], "cell": [[7.319387, 0.0, 0.0], [-3.659694, 6.338775, 0.0], [0.0, 0.0, 33.2583]], "positions": [[-0.000393, 2.111005, 7.000012], [0.002125, 0.001384, 8.038997], [0.005864, 0.003589, 10.475142], [-0.002623, 2.116882, 11.514832], [-1.831901, 5.282864, 7.0], [-1.825041, 3.172142, 8.03538], [-1.822012, 3.174107, 10.466436], [-1.827434, 5.278693, 11.514208], [3.658839, 2.112589, 7.014527], [-7.2e-05, 6.331225, 8.034816], [0.000758, 6.323336, 10.465738], [3.653811, 2.110257, 11.465781], [1.83346, 5.284575, 7.000664], [1.823293, 3.173614, 8.034814], [1.816378, 3.177951, 10.465831], [1.836747, 5.286298, 11.509735], [3.969964, 2.284478, 20.667919], [2.749849, 0.170299, 22.336529], [1.535513, 2.281481, 19.002128], [1.530409, 2.28112, 24.474017], [2.746927, 0.164037, 16.862515], [3.969954, 2.283743, 26.2583], [3.977388, 2.28662, 15.09895], [0.311003, 4.391079, 20.668754], [-0.909418, 2.282536, 22.338035], [-2.13158, 4.395927, 18.998697], [-2.129575, 4.396152, 24.474664], [-0.903276, 2.283211, 16.865721], [0.309849, 4.395466, 26.257268], [0.306143, 4.392113, 15.068045], [0.306078, 0.16815, 20.668787], [2.749298, 4.396263, 22.337418], [5.186693, 0.171341, 19.000419], [5.187459, 0.170209, 24.475067], [2.746217, 4.401547, 16.864246], [0.309988, 0.170459, 26.256976], [0.306561, 0.170728, 15.069613]]}}, "run_times": ["HSE06 bands of a free sheet in our DFT code, on 12×12 k-points (7 atoms): 44 s on 16 vCPUs (Intel Xeon).", "HSE06 bands of a free sheet with spin–orbit coupling in our DFT code, on 12×12 k-points (7 atoms): 2,138 s on 16 vCPUs (Intel Xeon).", "r²SCAN bands of a free sheet with spin–orbit coupling in our DFT code, on 24×24 k-points (7 atoms): 29 s on 16 vCPUs (Intel Xeon).", "single point in r²SCAN+rVV10, in our DFT code, 3 runs (16 to 37 atoms): 9 to 62 s each on 8 vCPUs (AMD EPYC)."]}